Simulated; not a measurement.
{"formula": "BaSr3Si2", "space_group": "Pmc2_1", "property": "second-order optical susceptibility", "method": {"name": "r²SCAN perturbation theory to third order, for the electrons at low frequency with the ions held", "program": "The DFT code, with our own scripts for the figures over directions", "known_error": "The error of these figures isn't known, since our tests against measurement counted no such run."}, "notes": ["The response has local fields but no excitons, and keeps r²SCAN's own gap, which is about 0.3 eV on its k-mesh, though a mesh can miss the band edges."], "caution": "Some of these results are doubtful; see the notes after them.", "structure": {"cell": {"a": 5.198, "b": 9.618, "c": 8.353}, "sites": [["Ba", "2a", 0, 0.0756, 0], ["Sr", "2a", 0, 0.3314, 0.3726], ["Sr", "2b", 0.5, 0.174, 0.6678], ["Sr", "2b", 0.5, 0.4254, 0.0439], ["Si", "2a", 0, 0.3547, 0.7589], ["Si", "2b", 0.5, 0.1516, 0.2786]], "relaxed_in": "r²SCAN", "starting_structure": "a calculated one from the Alexandria database"}, "values": {"powder_d_pm_per_V": null, "largest_d_with_pump_and_harmonic_polarised_alike_pm_per_V": null}, "ground_state": {"method": "r²SCAN", "program": "dft", "energy_above_hull_meV_per_atom": 4, "magnetic_order": "none"}, "notes_on_the_results": {"notes": ["This run failed a check, so its figures are only in these notes, as calculated, and aren't given as values. In r²SCAN the least direct gap is only 0.34 eV, under our limit of 0.7 eV, below which a response of third order depends strongly on the gap, and may not be converged.", "d = χ⁽²⁾/2 in pm/V, with x, y and z along a, b and c: d₃₃ = −237, d₃₂ = −65.5, d₃₁ = −39.2, and symmetry gives the rest.", "Kurtz and Perry's root mean square over orientations, as for a powder, is 126 pm/V. With the pump and its harmonic polarised alike, d reaches 237 pm/V, along c.", "The electrons' refractive index at low frequency is 3.805 for light polarised along a, 3.569 along b and 3.693 along c. Miller's ratio, the powder's d over the cube of the mean susceptibility of 12.6, is 0.063 pm/V. The run bounds its own numerical error at 0.24 pm/V in an entry of d.", "The remaining notes are on the crystal's structure and ground state.", "In r²SCAN, a gap as narrow as this crystal's is often half the real one, or less."]}, "run_times": {"this_property": ["r²SCAN DFPT Raman tensors and χ⁽²⁾ with their ground state (12 atoms, 45 k-points, 325-point k-mesh for the density and further k-points of its own for the field's response): 18 min on 16 vCPUs (AMD EPYC)."]}}